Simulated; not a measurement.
{"formula": "Ti2IrZn", "space_group": "P4/mmm", "property": "Bader charges", "method": {"name": "r²SCAN, with Bader's analysis of the density", "program": "our DFT code", "known_error": "In our tests on over 100 crystals, our DFT code's and VASP's mean charges of an element differed by 0.01 e in the median, and by about 0.3 e at most, in perchlorates, where our DFT code's match a calculation with all the electrons."}, "notes": ["A Bader charge is not an oxidation state: in a salt it's usually smaller, and in an alloy it also counts how the atoms share the space.", "Our own script averages the atoms' charges, and gives any maximum of the density on a bond between two like atoms of a non-metal or metalloid to those atoms.", "Electrons between the atoms, as in an electride, count as an atom's unless the density has a maximum there.", "The values leave out spin–orbit coupling."], "values": {"mean_charges_e": {"Ti": 1.39, "Ir": -2.11, "Zn": -0.66}, "mean_basin_volumes_Å3": {"Ti": 10.0, "Ir": 24.1, "Zn": 15.8}}, "structure": {"cell": {"a": 4.312, "c": 3.226}, "sites": [["Ti", "2e", 0, 0.5, 0.5], ["Ir", "1a", 0, 0, 0], ["Zn", "1c", 0.5, 0.5, 0]], "relaxed_in": "r²SCAN", "starting_structure": "a calculated one from the Alexandria database"}, "ground_state": {"method": "r²SCAN", "program": "our DFT code", "energy_above_hull_meV_per_atom": 57, "magnetic_order": "none"}, "run_times": {"this_property": ["Our DFT code, r²SCAN single point with Bader charges (4 atoms, 3,388 k-points): 18 s on 4 vCPUs (AMD EPYC)."]}}